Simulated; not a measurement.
{"formula": "V4SbTe8", "space_group": "F-43m", "property": "magnetocrystalline anisotropy and orbital moments", "method": {"name": "r²SCAN with spin–orbit coupling, by second variation with a local stand-in for r²SCAN's exchange–correlation kernel in the spins' response", "program": "dft", "known_error": "We haven't tested its orbital moments against measurements."}, "notes": ["Orbital moments are means over a site's atoms, within atomic spheres, in second variation, and positive where parallel to the atom's spin.", "The finest k-mesh has 125 points, with 198 empty bands and a smearing of 0.1 eV.", "An element's sites are numbered as they come in the structure.", "The remaining notes are on the crystal's structure and ground state.", "r²SCAN+rVV10 can give a metal moments that are too large, or that the real one lacks, and can choose the wrong order."], "values": {"anisotropy_constant_MJ_per_m3": null, "spin_magnetisation_T": 0.25, "orbital_moments_μB": {"spins along a": {"V": -0.021, "Te2": 0.011}}}, "structure": {"cell": {"a": 11.331}, "sites": [["V", "16e", 0.3917, 0.3917, 0.3917], ["Sb", "4a", 0, 0, 0], ["Te", "16e", 0.1443, 0.1443, 0.1443], ["Te", "16e", 0.6277, 0.6277, 0.6277]], "relaxed_in": "r²SCAN+rVV10", "starting_structure": "a calculated one from the Alexandria database"}, "ground_state": {"method": "r²SCAN+rVV10", "program": "dft", "energy_above_hull_meV_per_atom": 83, "magnetic_order": "ferromagnetic"}, "notes_on_the_results": {"notes": ["Spin–orbit coupling is added to the collinear state by second variation. In r²SCAN the spin moments within atomic spheres are V 2.05, Sb 0.06, Te1 −0.11, Te2 −0.15 μB.", "The crystal and its order are cubic, so to second order in the coupling no direction is favoured. The fourth-order constant that is left isn't calculated. In a metal it is usually some hundredths of a MJ/m³, but can be much more where an atom has a large orbital moment."]}, "run_times": {"this_property": ["r²SCAN single point with force-theorem magnetic anisotropy (13 atoms, 5×5×5 k-mesh, spin-polarised): 2.4 min on 4 vCPUs (AMD EPYC)."]}}